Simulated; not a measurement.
{"formula": "Ba4AsBr3", "space_group": "Cmmm", "property": "band gap", "method": {"name": "HSE06, without phonons or spin–orbit coupling", "program": "dft", "known_error": "In our tests HSE06 closed several narrow gaps, of up to 0.3 eV, and an optical one of 0.75 eV. A zero can also be false where the real crystal has a lower symmetry."}, "notes": ["The calculation keeps the crystal's symmetry, so it could miss a gap that needs orbitals or charges to order, or atoms to pair."], "values": {"band_gap_eV": 0.0}, "structure": {"cell": {"a": 9.292, "b": 13.201, "c": 4.707}, "sites": [["Ba", "4g", 0.2662, 0, 0], ["Ba", "4j", 0, 0.2591, 0.5], ["As", "2c", 0.5, 0, 0.5], ["Br", "2d", 0, 0, 0.5], ["Br", "4e", 0.25, 0.25, 0]], "relaxed_in": "r²SCAN+rVV10", "starting_structure": "a calculated one from the Alexandria database"}, "ground_state": {"method": "r²SCAN+rVV10", "program": "dft", "energy_above_hull_meV_per_atom": 19, "band_gap_eV": 0.0, "magnetic_order": "none"}, "run_times": {"this_property": ["HSE06 single point with band energies (8 atoms, 54 k-points, bands at 5 k-points): 22 s on 16 vCPUs (Intel Xeon)."]}}